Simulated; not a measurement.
{"step": "SiH2N(CH3)2* → SiHN(CH3)2* + H*", "face": "ScSi(010)", "about": "Part of a network of reactions for the thermal atomic layer deposition of ScSi on itself. The slab was cut from the crystal at rev-vdW-DF2's lattice (a = 3.975, b = 9.870, c = 3.658 Å), and is 7.6 Å thick, with its lowest 50% of atoms held and Sc and Si outermost. In rev-vdW-DF2 it had the lowest surface energy of 26 endings of 9 low-index faces that aren't polar, each in its smallest cell, at chemical potentials midway between those of the film's equilibria with its two neighbouring solids. In rev-vdW-DF2's tests of this slab with Cl, CO and an adatom, a finer k-mesh than the energies' moved an energy of adsorption by up to 0.01 eV (0.6%), a wider cell (where the site was the same) by 0.007 eV (0.3%), and more held layers by 0.02 eV (1.1%), where the percentages are of those energies' mean size. Its low work function can bring the program's warning of density in the vacuum, but 7.5 Å more vacuum moved the energies of HN(CH₃)₂, CH₃ and Br by at most 0.001 eV (0.1% of their binding).", "method": "Plane-wave PAW DFT in our DFT code. rev-vdW-DF2 made the structures and vibrations, from starts that learned potentials proposed, and r²SCAN+rVV10, optB88-vdW and RPBE are single points on those structures. optB88-vdW is close kin to rev-vdW-DF2, so their agreement shows little, and RPBE has no dispersion, so it binds large fragments too weakly. A star marks what is adsorbed. Each fragment is alone in its cell on a clean face, where a film that grows is crowded and rough. Energies are electronic, with no zero-point energy unless they say so. The slab is Sc32Si32, with its lowest 32 atoms held, in a cell of 1.16 nm² by 25 Å, with a dipole correction. Its k-mesh is 2×2 shifted for structures and 3×3 for energies, which are extrapolated from a Gaussian smearing of 0.2 eV. Each energy had a search for lower electronic states. rev-vdW-DF2's also tested for a magnet, and the other methods have spin only where it found one. Wavenumbers are with the slab held still, so by the reduced mass the stretch of a bond to one of its atoms is too low, by up to about half where that atom is much the lighter. Reactants and products are each at their lowest found, and apart, from runs that aren't among those timed here. Atoms count as bonded within 1.22 times the sum of their covalent radii plus 0.1 Å, and hollows of different stacking aren't told apart.", "search": "The learned potential PET-MAD began 18 scans and 40 guesses with the bonds half made, and refined the lowest, which it also tried at 24 other places. Another learned potential climbed from 32 copies of the lowest tops. DFT tried 4 of the lowest paths, and a lower one may exist. Moves between sites and conformers are taken to be faster than the step. One calculator jumped between all these structures, which is the likely cause of any warning on its trajectory's energy.", "known_errors": ["Against 15 barriers of small molecules on Ru, Rh, Ir and NiAl, derived from measurements (three are those of functionals that match molecular beams, one of them RPBE), the mean absolute error was 0.41 eV (46% of the mean size) in rev-vdW-DF2, 0.50 (55%) in r²SCAN+rVV10, 0.35 (39%) in optB88-vdW and 0.16 (18%) in RPBE. On average rev-vdW-DF2 put the 7 from the gas 0.56 eV (77%) too low, the 5 splittings on the surface 0.29 eV (31%) too low and the 3 recombinations 0.28 eV (22%) too high. In rev-vdW-DF2, 29 differences between them of over 0.2 eV (0.87 on average) were 58% off, and 86% had the right sign. So rev-vdW-DF2 missed our pass mark (0.2 eV and 25%, with differences under 50% off and 85% right in sign). RPBE met it. Trends between faces are barely tested. No measured case had a halogen, a precursor or a large ligand, or was on Mo or a silicide.", "A random 162 steps were searched again on PET-MAD alone, about three times as hard and from another seed. In rev-vdW-DF2 its top was over 0.1 eV lower (about 14% of a typical barrier) in 24, and that much higher in 11. Only 10 of the lower ones were converged saddles that lead to the products, and those were at most 0.5 eV lower.", "As a test of the program alone, VASP made r²SCAN+rVV10 single points on the same structures for 1099 steps of smaller fragments without spin. Its barriers differed from our DFT code's by a mean 0.004 eV (0.6% of their mean size), and by at most 0.03."], "outcome": "The top is a saddle that was converged on DFT's forces, with a negative curvature along its mode. DFT relaxations from its two sides gave the structures before and after it. Those could stop at 0.05 eV/Å, so either may be a shelf and no true minimum.", "top_above_the_reactants_eV": {"rev-vdW-DF2": 0.26, "r²SCAN+rVV10": 0.28, "optB88-vdW": 0.34, "RPBE": 0.45, "range": "0.19 eV, 57% of their mean size (0.08 eV without RPBE)"}, "reaction_energy_eV": {"rev-vdW-DF2": -0.22, "r²SCAN+rVV10": -0.22, "optB88-vdW": -0.15, "RPBE": -0.08, "range": "0.14 eV, 84% of their mean size (0.07 eV without RPBE)", "signs": "agree"}, "rates": {"about": "By transition-state theory, at kT/h over the highest in free energy of the top and the two sides, with no tunnelling, diffusion or count of equivalent paths. Where two fragments meet, a constant is per site, and is to be multiplied by both coverages. The adsorbate's atoms vibrate harmonically on a rigid slab, with imaginary modes and those under 50 cm⁻¹ raised to that, which understates the entropy of what is loosely bound.", "°C": [200, 300, 400], "forward": {"rev-vdW-DF2_zero_point_change_to_the_top_eV": -0.09, "rev-vdW-DF2_prefactor_over_the_top_at_300_°C_per_s": "9.4e+11", "log10_rate_constant_per_s": {"rev-vdW-DF2": [10.2, 10.5, 10.7], "r²SCAN+rVV10": [9.9, 10.3, 10.5], "optB88-vdW": [9.2, 9.7, 10.1], "RPBE": [8.1, 8.8, 9.3], "range": [2.1, 1.7, 1.4], "range_without_RPBE": [1.0, 0.8, 0.6]}}, "backward": {"rev-vdW-DF2_zero_point_change_to_the_top_eV": -0.01, "rev-vdW-DF2_prefactor_over_the_top_at_300_°C_per_s": "3.3e+12", "log10_rate_constant_per_s": {"rev-vdW-DF2": [7.6, 8.5, 9.1], "r²SCAN+rVV10": [7.3, 8.3, 8.9], "optB88-vdW": [7.4, 8.3, 8.9], "RPBE": [7.0, 8.0, 8.7], "range": [0.6, 0.5, 0.4], "range_without_RPBE": [0.3, 0.2, 0.2]}}}, "in_rev-vdW-DF2": {"apart": {"SiH2N(CH3)2*": "N to 1 Sc; Si to 2 Sc", "SiHN(CH3)2*": "N to 1 Sc; Si to 3 Sc and 1 Si; H to 1 Sc", "H*": "H to 2 Sc"}, "along_the_path": {"before": {"eV_against_the_top_on_the_structures_mesh": -0.14, "parting_Si10–H12_Å": 1.71, "bonded": "N to 1 Sc; Si to 4 Sc and 1 Si; H to 1 Sc (×2)"}, "top": {"eV_against_the_top_on_the_structures_mesh": 0.0, "parting_Si10–H12_Å": 1.83, "bonded": "N to 1 Sc; Si to 3 Sc and 1 Si; H to 1 Sc (×2)"}, "after": {"eV_against_the_top_on_the_structures_mesh": -0.09, "parting_Si10–H12_Å": 2.48, "bonded": "N to 1 Sc; Si to 3 Sc and 1 Si; H to 1 Sc; H to 2 Sc"}}, "at_the_top": {"bonds_to_the_slab_Å": {"N5–Sc(s)": [2.39], "Si10–Si(s)": [2.42], "Si10–Sc(s)": [2.84, 2.86, 3.16], "H11–Sc(s)": [1.96], "H12–Sc(s)": [2.05]}, "own_bonds_Å": {"C1–N5": 1.48, "N5–C6": 1.47, "N5–Si10": 1.9, "Si10–H11": 1.67, "Si10–H12": 1.83}, "bader_charge_e": -1.11, "bader_charges_e": {"C1": 0.28, "N5": -1.36, "C6": 0.32, "Si10": 0.94}, "work_function_eV": {"clean": 2.93, "with_it": 3.04}, "d_band_centre_of_the_bonded_atoms_when_clean_eV": 1.38, "largest_move_of_a_slab_atom_Å": 0.28, "wavenumbers_cm-1": "70i 81 99 145 154 197 205 239 349 363 411 510 530 567 790 886 913 1011 1071 1097 1130 1187 1240 1375 1381 1398 1410 1427 1434 1450 2877 2882 2945 2951 2990 3010", "structure_Å": "C1 0.00 0.00 3.23; H2 0.11 -0.98 2.75; H3 -0.57 -0.14 4.17; H4 1.00 0.39 3.49; N5 -0.67 0.96 2.32; C6 -0.70 2.26 3.01; H7 -1.15 3.04 2.38; H8 -1.27 2.21 3.95; H9 0.33 2.59 3.24; Si10 -2.36 0.36 1.69; H11 -1.66 -1.15 1.78; H12 -2.96 2.08 1.52; Sc(s) 0.40 0.75 0.20; Si(s) -2.16 0.71 -0.70; Sc(s) -4.74 0.76 0.18; Sc(s) -2.02 -1.94 0.02; Sc(s) -2.44 3.38 0.02"}}, "run_times": ["a search for a fragment's poses with the learned potential PET-MAD (76 atoms): 342 s on 16 vCPUs (Intel Xeon).", "a search for a step's saddles with the learned potential PET-MAD (76 atoms): 1,203 s on 16 vCPUs (AMD EPYC).", "rev-vdW-DF2 search for a saddle and its ends in our DFT code, with the learned potential PET-MAD choosing the steps, 2 runs (76 atoms): 261 to 1,365 s each on 16 vCPUs (AMD EPYC, Intel Xeon).", "rev-vdW-DF2 relaxation of a slab in our DFT code (64 atoms): 66 s on 16 vCPUs (Intel Xeon).", "rev-vdW-DF2 single point on a slab in our DFT code, with a search for lower electronic states, 3 runs (64 to 76 atoms): 26 to 242 s each on 16 vCPUs (AMD EPYC, Intel Xeon).", "r²SCAN+rVV10 single point on a slab in our DFT code, with a search for lower electronic states, 2 runs (64 to 76 atoms): 99 to 135 s each on 16 vCPUs (AMD EPYC, Intel Xeon).", "optB88-vdW single point on a slab in our DFT code, with a search for lower electronic states, 2 runs (64 to 76 atoms): 34 to 46 s each on 16 vCPUs (AMD EPYC, Intel Xeon).", "RPBE single point on a slab in our DFT code, with a search for lower electronic states, 2 runs (64 to 76 atoms): 48 to 126 s each on 16 vCPUs (Intel Xeon).", "searches for saddles and their ends with a learned potential, and not DFT (76 atoms): 28 s on one shared H100.", "rev-vdW-DF2 force constants of an adsorbate by finite differences in our DFT code, 2 runs (76 atoms): 927 to 1,148 s each on 16 vCPUs (Intel Xeon)."]}